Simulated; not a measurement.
{"formula": "Cs2HgSe2", "space_group": "Pbam", "property": "relaxed structure and ground state", "method": {"name": "HSEsol", "program": "dft", "in_general": "The crystal is relaxed with density functional theory in a plane-wave PAW code, using HSEsol, a hybrid of PBEsol with a quarter of exact exchange at short range, with spin. DFT starts from a learned potential's guess (PET-MAD or PET-OMat) where that lies near the starting structure, and from the starting structure too where the guess goes far. A few collinear magnetic orders are tried wherever a moment survives, and the relaxation keeps the starting symmetry unless such an order lowers it. All this is at 0 K, for perfectly ordered crystals, without zero-point energy, spin–orbit coupling, a Hubbard U or long-range dispersion forces. Here r²SCAN relaxes each crystal first and searches its magnetic orders. HSEsol then relaxes it again on a coarser k-mesh, and its energy is corrected to the usual mesh by the change that r²SCAN shows between the two. In HSE06, where we tested it, that leaves an error of about 2 meV per atom in an insulator, and up to 20 in a metal. Where both functionals give a crystal no moments and a gap of over 0.15 eV, and r²SCAN shows that the coarser mesh displaces its structure, that is corrected in the same way.", "caveats": ["HSEsol keeps HSE06's screening length, which HSE06's authors chose partly by its agreement with 13 solids' measured band gaps, and this crystal may have been among them."]}, "structure": {"cell": {"a": 8.213, "b": 10.335, "c": 4.716}, "sites": [["Cs", "4g", 0.1067, 0.3343, 0], ["Hg", "2b", 0, 0, 0.5], ["Se", "4h", 0.2314, 0.5943, 0.5]], "relaxed_in": "HSEsol", "starting_structure": "a measured one from the Crystallography Open Database", "before_relaxation": {"space_group": "Pbam", "cell": {"a": 8.185, "b": 10.33, "c": 4.711}, "sites": [["Cs", "4g", 0.1078, 0.3331, 0], ["Hg", "2b", 0, 0, 0.5], ["Se", "4h", 0.2302, 0.5944, 0.5]]}}, "values": {"volume_Å3_per_atom": 40.03, "density_g_per_cm3": 5.18, "formation_energy_eV_per_atom": -0.991, "band_gap_eV": 2.79, "least_direct_gap_eV": 2.84, "magnetic_order": "none"}, "measured": ["Measured at 100 K: a = 8.185 Å, b = 10.330 Å and c = 4.711 Å (Donsbach and Dehnen, Inorganic Chemistry Frontiers, 2016; COD 4349600). The relaxed volume is 0.5% larger. In the measured cell, the relaxed fractional coordinates put every atom within 0.02 Å of its measured place."], "notes_on_the_results": {"notes": ["Relaxed Cs₂HgSe₂: space group Pbam, 10 atoms in the primitive cell, 40.03 Å³ per atom, 5.18 g/cm³", "Neighbours: Cs has 6 Se (2 at 3.67 and 4 at 3.72 Å) [distorted CsSe₆ trigonal prism]. Hg has 2 Se at 2.41 Å (180° apart). Se has 1 Hg at 2.41 Å and 6 Cs (2 at 3.67 and 4 at 3.72 Å). The shortest Cs–Cs distance is 3.85 Å.", "Formation energy: −0.991 eV per atom, from bcc Cs (space group Im-3m), solid Hg (space group R-3m) and trigonal Se (space group P3_121).", "Magnetism: no moments.", "r²SCAN had relaxed the crystal to 41.80 Å³ per atom.", "Band gap (HSEsol): 2.79 eV, indirect, from a point near k = (0.4, 0, 0) to Γ. The least direct gap is 2.84 eV, at Γ. On this structure r²SCAN's gap is 2.35 eV, and its least direct gap is 2.39 eV. Here k is in the reciprocal axes of the conventional cell."]}, "run_times": {"this_calculation": ["r²SCAN single point, 3 runs (10 atoms): from 6 s (16 k-points) to 16 s (45 k-points, spin-polarised) on 4 vCPUs (AMD EPYC), summing to 33 s.", "r²SCAN relaxation (10 atoms, 45 k-points, 6 steps): 17 s on 4 vCPUs (AMD EPYC).", "r²SCAN relaxation (10 atoms, 96 k-points, 2 steps): 20 s on 16 vCPUs (Intel Xeon).", "HSEsol relaxation (10 atoms, 16 k-points, 5 steps): 6.9 min on 16 vCPUs (Intel Xeon).", "r²SCAN single point with band energies (10 atoms, 45 k-points, bands at 54 k-points): 10 s on 16 vCPUs (Intel Xeon).", "r²SCAN single point with band energies, 2 runs (10 atoms, 45 k-points): 7 s (bands at 8 k-points) and 8 s (bands at 7 k-points) on 4 vCPUs (AMD EPYC).", "HSEsol single point with band energies (10 atoms, 45 k-points, bands at 5 k-points): 5.6 min on 16 vCPUs (Intel Xeon).", "Together these used 3.5 vCPU-hours."]}}